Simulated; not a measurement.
{"formula": "NaHF2", "space_group": "R-3m", "property": "band gap under pressure", "method": {"name": "r²SCAN, from cells of slightly less and more volume with the shape and atoms relaxed, at 0 K", "program": "dft", "known_error": "In our tests of r²SCAN on nine mostly stiff crystals without moments, the gap's dE/d ln V was on average 1.0 eV from the measured one and its dE/dP 7 meV per GPa, though a soft crystal's error per GPa can be many times that."}, "notes": ["The remaining notes are on the crystal's structure and ground state.", "The gap of a halide in r²SCAN is typically 25 to 35% too narrow, by our tests."], "values": {"gap_slope_with_pressure_meV_per_GPa": 103, "gap_slope_with_log_volume_eV": -3.56, "least_direct_gap_slope_with_log_volume_eV": -4.03, "hydrostatic_bulk_modulus_GPa": 34.6}, "structure": {"cell": {"a": 3.427, "c": 13.712}, "sites": [["Na", "3a", 0, 0, 0], ["H", "3b", 0, 0, 0.5], ["F", "6c", 0, 0, 0.4172]], "relaxed_in": "r²SCAN", "starting_structure": "a measured one, of the deuterated compound, from the Crystallography Open Database"}, "ground_state": {"method": "r²SCAN", "program": "dft", "energy_above_hull_meV_per_atom": 0, "band_gap_eV": 7.81, "magnetic_order": "none"}, "notes_on_the_results": {"notes": ["With 2% less and more volume (steps of 0.02 in ln V), and the shape and atoms relaxed, the pressure changes by +0.72 and −0.66 GPa, which is a bulk modulus of 34.6 GPa. Each 1% of volume changes a by 0.48% and c by 0.04%.", "The r²SCAN gap changes by +72 meV when squeezed and by −71 meV when stretched, so dE/d ln V is −3.56 eV and dE/dP is 102.9 meV per GPa.", "The least direct gap changes by +82 meV when squeezed and by −80 meV when stretched, so its dE/d ln V is −4.03 eV and its dE/dP is 116.6 meV per GPa."]}, "run_times": {"this_property": ["r²SCAN relaxation in a fixed cell, 5 runs (4 atoms, 864 k-points): from 8 s (1 step) to 9 s (3 steps) on 4 vCPUs (AMD EPYC), summing to 41 s.", "r²SCAN single point with band energies, 3 runs (4 atoms, 196 k-points, bands at 68 k-points): 5 to 6 s each on 4 vCPUs (AMD EPYC), summing to 17 s.", "Together these used 3.9 vCPU-minutes."]}}